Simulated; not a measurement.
{"material": "amorphous La₀.₇Si₀.₃O₁.₄₁N₀.₁₆ on GaN", "family": "amorphous insulators on GaN and silicon carbide", "design": {"channel": "GaN", "host": "La", "guest": "Si", "share": 0.3, "nitrogen": 0.1}, "what": "one periodic stack of amorphous La₀.₇Si₀.₃O₁.₄₁N₀.₁₆ and GaN(0001), with two interfaces", "formula": "Ga120La28H18N128O63Si12", "method": "Quenched from the melt with the learned potential PET-MAD, and partly relaxed in r²SCAN with the channel's inner planes held. The barriers use this stack's line-up, HSE06 edges for the channel, and dielectric-dependent PBE0 edges for the vibrating glass. The channel is two mirrored halves, whose backs are capped with hydrogen and face each other across a gap.", "check_against_measurements": {"summary": "Barriers for holes were compared with 18 photoemission values from three groups, mostly of simple oxides on GaN. A change of insulator within one group's values was 0.63 eV off, against 1.03 eV for predicting no change, but among the metal oxides alone it was hardly better than predicting no change. Barriers for electrons failed the same check (1.6 eV off, no better than no change), and oxynitrides, the interface's own dipole and the other properties are unchecked.", "properties": {"barrier for holes": {"bar": "missed, with an error in a change of 0.63 eV, where 0.5 was allowed and predicting no change gives 1.03", "least_change_taken_as_resolved": "0.65 eV"}}, "failed": {"barrier for electrons": "an error in a change of 1.63 eV, against a bar of 0.50 and 1.60 for predicting no change"}}, "known_limit": "Against 12 measured cases on GaN and SiC, ten of this method's conduction edges were within about 0.8 eV, as often high as low. MgO's was about 3 eV too low, and that of an oxide of Al and Ti 1.5 eV too high. So a change in the barrier for electrons between insulators was no better than predicting none.", "caveats": ["By our own rule, a cell is partly crystallised if its cations' strongest Bragg peak is over half a perfect crystal's. Glassy ones have 0.15 to 0.4 of it, and some lie between.", "The hybrid's gaps of these glasses can miss those of real films by about 2 eV either way. Silica's is 9.9 eV against a measured 8.9 (Afanas'ev and Stesmans, 2000), and MgO's barriers on GaN are 2.3 eV for holes and 0.1 for electrons, against a measured 1.2 and 2.8 (Supardan and colleagues, 2019)."], "against_photoemission": "This very pair wasn't compared. In the check's La₂O₃ on GaN, the barrier for holes is 0.97 eV below one group's measured value. Nitrogen moves the valence edge, and this design may miss by another amount.", "quench_ps": 13.8, "partly_crystallised": false, "strongest_bragg_peak_of_the_cations": 0.283, "barriers_ev": {"electrons": 1.686, "holes": 0.493}, "r2scan_gap_at_one_k_point_ev": 1.596, "largest_force_left_ev_angstrom": 0.21, "structure_from_learned_potential": {"lattice_angstrom": [[9.567, 5.524, 0.0], [-9.567, 5.524, 0.0], [0.0, 0.0, 47.06]], "sites_fractional": [["Ga", 0.9983, 0.4972, 0.5932], ["Ga", 0.1639, 0.8353, 0.5992], ["Ga", 0.9901, 0.9945, 0.5964], ["Ga", 0.1678, 0.3312, 0.6], ["Ga", 0.3299, 0.6636, 0.5873], ["Ga", 0.3371, 0.1639, 0.5972], ["Ga", 0.5011, 0.4974, 0.5962], ["Ga", 0.6631, 0.8313, 0.5917], ["Ga", 0.4965, 0.0003, 0.5974], ["Ga", 0.6669, 0.332, 0.5939], ["Ga", 0.8298, 0.6667, 0.5962], ["Ga", 0.8317, 0.1639, 0.5978], ["N", 0.1648, 0.6688, 0.5828], ["N", 0.3294, 0.9948, 0.5826], ["N", 0.1641, 0.1625, 0.5853], ["N", 0.3316, 0.4964, 0.5829], ["N", 0.4959, 0.8328, 0.5817], ["N", 0.4989, 0.3313, 0.5821], ["N", 0.6633, 0.6627, 0.5814], ["N", 0.8305, 0.0002, 0.5815], ["N", 0.6639, 0.1622, 0.5822], ["N", 0.8327, 0.5031, 0.5816], ["N", 0.9972, 0.8322, 0.5829], ["N", 0.0047, 0.3314, 0.5828], ["Ga", 0.1643, 0.6679, 0.5402], ["Ga", 0.3327, 0.9992, 0.5416], ["Ga", 0.1664, 0.166, 0.5423], ["Ga", 0.3327, 0.4965, 0.5404], ["Ga", 0.5011, 0.8359, 0.5396], ["Ga", 0.4996, 0.3323, 0.5409], ["Ga", 0.6666, 0.6652, 0.5404], ["Ga", 0.8345, 0.0017, 0.5405], ["Ga", 0.6666, 0.1657, 0.5412], ["Ga", 0.8326, 0.5007, 0.5404], ["Ga", 0.9999, 0.8334, 0.5414], ["Ga", 0.001, 0.3319, 0.5415], ["N", 0.0, 0.5, 0.5274], ["N", 0.1667, 0.8333, 0.5274], ["N", 0.0, 0.0, 0.5274], ["N", 0.1667, 0.3333, 0.5274], ["N", 0.3333, 0.6667, 0.5274], ["N", 0.3333, 0.1667, 0.5274], ["N", 0.5, 0.5, 0.5274], ["N", 0.6667, 0.8333, 0.5274], ["N", 0.5, 0.0, 0.5274], ["N", 0.6667, 0.3333, 0.5274], ["N", 0.8333, 0.6667, 0.5274], ["N", 0.8333, 0.1667, 0.5274], ["Ga", 0.0, 0.5, 0.4858], ["Ga", 0.1667, 0.8333, 0.4858], ["Ga", 0.0, 0.0, 0.4858], ["Ga", 0.1667, 0.3333, 0.4858], ["Ga", 0.3333, 0.6667, 0.4858], ["Ga", 0.3333, 0.1667, 0.4858], ["Ga", 0.5, 0.5, 0.4858], ["Ga", 0.6667, 0.8333, 0.4858], ["Ga", 0.5, 0.0, 0.4858], ["Ga", 0.6667, 0.3333, 0.4858], ["Ga", 0.8333, 0.6667, 0.4858], ["Ga", 0.8333, 0.1667, 0.4858], ["N", 0.1667, 0.6667, 0.4722], ["N", 0.3333, 1.0, 0.4722], ["N", 0.1667, 0.1667, 0.4722], ["N", 0.3333, 0.5, 0.4722], ["N", 0.5, 0.8333, 0.4722], ["N", 0.5, 0.3333, 0.4722], ["N", 0.6667, 0.6667, 0.4722], ["N", 0.8333, 1.0, 0.4722], ["N", 0.6667, 0.1667, 0.4722], ["N", 0.8333, 0.5, 0.4722], ["N", 0.0, 0.8333, 0.4722], ["N", 1.0, 0.3333, 0.4722], ["Ga", 0.1667, 0.6667, 0.4306], ["Ga", 0.3333, 1.0, 0.4306], ["Ga", 0.1667, 0.1667, 0.4306], ["Ga", 0.3333, 0.5, 0.4306], ["Ga", 0.5, 0.8333, 0.4306], ["Ga", 0.5, 0.3333, 0.4306], ["Ga", 0.6667, 0.6667, 0.4306], ["Ga", 0.8333, 1.0, 0.4306], ["Ga", 0.6667, 0.1667, 0.4306], ["Ga", 0.8333, 0.5, 0.4306], ["Ga", 0.0, 0.8333, 0.4306], ["Ga", 1.0, 0.3333, 0.4306], ["N", 0.0, 0.5, 0.417], ["N", 0.1667, 0.8333, 0.417], ["N", 0.0, 0.0, 0.417], ["N", 0.1667, 0.3333, 0.417], ["N", 0.3333, 0.6667, 0.417], ["N", 0.3333, 0.1667, 0.417], ["N", 0.5, 0.5, 0.417], ["N", 0.6667, 0.8333, 0.417], ["N", 0.5, 0.0, 0.417], ["N", 0.6667, 0.3333, 0.417], ["N", 0.8333, 0.6667, 0.417], ["N", 0.8333, 0.1667, 0.417], ["Ga", 0.0, 0.5, 0.3755], ["Ga", 0.1667, 0.8333, 0.3755], ["Ga", 0.0, 0.0, 0.3755], ["Ga", 0.1667, 0.3333, 0.3755], ["Ga", 0.3333, 0.6667, 0.3755], ["Ga", 0.3333, 0.1667, 0.3755], ["Ga", 0.5, 0.5, 0.3755], ["Ga", 0.6667, 0.8333, 0.3755], ["Ga", 0.5, 0.0, 0.3755], ["Ga", 0.6667, 0.3333, 0.3755], ["Ga", 0.8333, 0.6667, 0.3755], ["Ga", 0.8333, 0.1667, 0.3755], ["N", 0.1667, 0.6667, 0.3619], ["N", 0.3333, 1.0, 0.3619], ["N", 0.1667, 0.1667, 0.3619], ["N", 0.3333, 0.5, 0.3619], ["N", 0.5, 0.8333, 0.3619], ["N", 0.5, 0.3333, 0.3619], ["N", 0.6667, 0.6667, 0.3619], ["N", 0.8333, 1.0, 0.3619], ["N", 0.6667, 0.1667, 0.3619], ["N", 0.8333, 0.5, 0.3619], ["N", 0.0, 0.8333, 0.3619], ["N", 1.0, 0.3333, 0.3619], ["H", 0.3333, 1.0, 0.3402], ["H", 0.1667, 0.1667, 0.3402], ["H", 0.3333, 0.5, 0.3402], ["H", 0.5, 0.8333, 0.3402], ["H", 0.6667, 0.6667, 0.3402], ["H", 0.6667, 0.1667, 0.3402], ["H", 0.8333, 0.5, 0.3402], ["H", 0.0, 0.8333, 0.3402], ["H", 1.0, 0.3333, 0.3402], ["Ga", 0.0054, 0.5053, 0.9992], ["Ga", 0.1659, 0.8299, 0.0021], ["Ga", 0.9994, 0.9969, 0.0006], ["Ga", 0.1602, 0.3277, 0.0007], ["Ga", 0.3365, 0.6692, 0.9961], ["Ga", 0.3271, 0.1614, 0.0048], ["Ga", 0.4965, 0.4935, 0.9996], ["Ga", 0.6665, 0.8224, 0.9971], ["Ga", 0.4974, 0.002, 0.998], ["Ga", 0.6766, 0.3356, 0.0015], ["Ga", 0.8297, 0.6611, 0.9993], ["Ga", 0.8332, 0.1654, 0.0075], ["N", 0.1731, 0.6678, 0.0135], ["N", 0.333, 0.9966, 0.0149], ["N", 0.1609, 0.1632, 0.0155], ["N", 0.3303, 0.4988, 0.0123], ["N", 0.504, 0.8352, 0.011], ["N", 0.5012, 0.3277, 0.0134], ["N", 0.664, 0.6604, 0.0143], ["N", 0.8312, 0.9954, 0.0122], ["N", 0.6649, 0.163, 0.0143], ["N", 0.8388, 0.5026, 0.0143], ["N", 0.9961, 0.8284, 0.0136], ["N", 0.9971, 0.335, 0.0145], ["Ga", 0.1685, 0.6667, 0.055], ["Ga", 0.3338, 0.9988, 0.056], ["Ga", 0.1654, 0.1664, 0.0563], ["Ga", 0.3337, 0.5012, 0.0543], ["Ga", 0.5003, 0.8331, 0.0535], ["Ga", 0.5008, 0.3339, 0.0554], ["Ga", 0.6666, 0.6659, 0.0551], ["Ga", 0.8325, 0.997, 0.0556], ["Ga", 0.6643, 0.1657, 0.0562], ["Ga", 0.8349, 0.5014, 0.0554], ["Ga", 0.9991, 0.8318, 0.0552], ["Ga", 0.0013, 0.3357, 0.0562], ["N", 0.0, 0.5, 0.0688], ["N", 0.1667, 0.8333, 0.0688], ["N", 0.0, 0.0, 0.0688], ["N", 0.1667, 0.3333, 0.0688], ["N", 0.3333, 0.6667, 0.0688], ["N", 0.3333, 0.1667, 0.0688], ["N", 0.5, 0.5, 0.0688], ["N", 0.6667, 0.8333, 0.0688], ["N", 0.5, 0.0, 0.0688], ["N", 0.6667, 0.3333, 0.0688], ["N", 0.8333, 0.6667, 0.0688], ["N", 0.8333, 0.1667, 0.0688], ["Ga", 0.0, 0.5, 0.1104], ["Ga", 0.1667, 0.8333, 0.1104], ["Ga", 0.0, 0.0, 0.1104], ["Ga", 0.1667, 0.3333, 0.1104], ["Ga", 0.3333, 0.6667, 0.1104], ["Ga", 0.3333, 0.1667, 0.1104], ["Ga", 0.5, 0.5, 0.1104], ["Ga", 0.6667, 0.8333, 0.1104], ["Ga", 0.5, 0.0, 0.1104], ["Ga", 0.6667, 0.3333, 0.1104], ["Ga", 0.8333, 0.6667, 0.1104], ["Ga", 0.8333, 0.1667, 0.1104], ["N", 0.1667, 0.6667, 0.124], ["N", 0.3333, 1.0, 0.124], ["N", 0.1667, 0.1667, 0.124], ["N", 0.3333, 0.5, 0.124], ["N", 0.5, 0.8333, 0.124], ["N", 0.5, 0.3333, 0.124], ["N", 0.6667, 0.6667, 0.124], ["N", 0.8333, 1.0, 0.124], ["N", 0.6667, 0.1667, 0.124], ["N", 0.8333, 0.5, 0.124], ["N", 0.0, 0.8333, 0.124], ["N", 1.0, 0.3333, 0.124], ["Ga", 0.1667, 0.6667, 0.1656], ["Ga", 0.3333, 1.0, 0.1656], ["Ga", 0.1667, 0.1667, 0.1656], ["Ga", 0.3333, 0.5, 0.1656], ["Ga", 0.5, 0.8333, 0.1656], ["Ga", 0.5, 0.3333, 0.1656], ["Ga", 0.6667, 0.6667, 0.1656], ["Ga", 0.8333, 1.0, 0.1656], ["Ga", 0.6667, 0.1667, 0.1656], ["Ga", 0.8333, 0.5, 0.1656], ["Ga", 0.0, 0.8333, 0.1656], ["Ga", 1.0, 0.3333, 0.1656], ["N", 0.0, 0.5, 0.1792], ["N", 0.1667, 0.8333, 0.1792], ["N", 0.0, 0.0, 0.1792], ["N", 0.1667, 0.3333, 0.1792], ["N", 0.3333, 0.6667, 0.1792], ["N", 0.3333, 0.1667, 0.1792], ["N", 0.5, 0.5, 0.1792], ["N", 0.6667, 0.8333, 0.1792], ["N", 0.5, 0.0, 0.1792], ["N", 0.6667, 0.3333, 0.1792], ["N", 0.8333, 0.6667, 0.1792], ["N", 0.8333, 0.1667, 0.1792], ["Ga", 0.0, 0.5, 0.2208], ["Ga", 0.1667, 0.8333, 0.2208], ["Ga", 0.0, 0.0, 0.2208], ["Ga", 0.1667, 0.3333, 0.2208], ["Ga", 0.3333, 0.6667, 0.2208], ["Ga", 0.3333, 0.1667, 0.2208], ["Ga", 0.5, 0.5, 0.2208], ["Ga", 0.6667, 0.8333, 0.2208], ["Ga", 0.5, 0.0, 0.2208], ["Ga", 0.6667, 0.3333, 0.2208], ["Ga", 0.8333, 0.6667, 0.2208], ["Ga", 0.8333, 0.1667, 0.2208], ["N", 0.1667, 0.6667, 0.2344], ["N", 0.3333, 1.0, 0.2344], ["N", 0.1667, 0.1667, 0.2344], ["N", 0.3333, 0.5, 0.2344], ["N", 0.5, 0.8333, 0.2344], ["N", 0.5, 0.3333, 0.2344], ["N", 0.6667, 0.6667, 0.2344], ["N", 0.8333, 1.0, 0.2344], ["N", 0.6667, 0.1667, 0.2344], ["N", 0.8333, 0.5, 0.2344], ["N", 0.0, 0.8333, 0.2344], ["N", 1.0, 0.3333, 0.2344], ["H", 0.3333, 1.0, 0.256], ["H", 0.1667, 0.1667, 0.256], ["H", 0.3333, 0.5, 0.256], ["H", 0.5, 0.8333, 0.256], ["H", 0.6667, 0.6667, 0.256], ["H", 0.6667, 0.1667, 0.256], ["H", 0.8333, 0.5, 0.256], ["H", 0.0, 0.8333, 0.256], ["H", 1.0, 0.3333, 0.256], ["O", 0.3471, 0.6852, 0.9561], ["O", 0.1716, 0.8583, 0.9626], ["O", 0.5968, 0.6309, 0.838], ["La", 0.3574, 0.2502, 0.7292], ["Si", 0.3647, 0.4223, 0.6563], ["La", 0.9703, 0.6355, 0.6691], ["O", 0.3379, 0.0538, 0.6987], ["N", 0.0341, 0.7458, 0.7631], ["La", 0.2731, 0.4436, 0.9344], ["La", 0.8334, 0.8167, 0.8315], ["Si", 0.7288, 0.3003, 0.7477], ["O", 0.6057, 0.0227, 0.6908], ["O", 0.7749, 0.1434, 0.9159], ["O", 0.1833, 0.9211, 0.8064], ["O", 0.4214, 0.4757, 0.7374], ["O", 0.8408, 0.9697, 0.8887], ["O", 0.8374, 0.5709, 0.8581], ["O", 0.3769, 0.5592, 0.6738], ["O", 0.9253, 0.4323, 0.8238], ["La", 0.2048, 0.8396, 0.7228], ["La", 0.2291, 0.7485, 0.9219], ["O", 0.6487, 0.3559, 0.831], ["N", 0.8443, 0.1915, 0.6368], ["La", 0.2203, 0.3801, 0.7974], ["La", 0.4221, 0.129, 0.8089], ["La", 0.7868, 0.1617, 0.8133], ["O", 0.3605, 0.1489, 0.6352], ["O", 0.2908, 0.1398, 0.9653], ["O", 0.4879, 0.9772, 0.636], ["O", 0.6454, 0.3286, 0.9014], ["N", 0.5021, 0.4816, 0.9596], ["Si", 0.9894, 0.6912, 0.8723], ["La", 0.5726, 0.5277, 0.7901], ["La", 0.5857, 0.9135, 0.9333], ["La", 0.4933, 0.8219, 0.6644], ["O", 0.5948, 0.2708, 0.7279], ["N", 0.4264, 0.7463, 0.7281], ["O", 0.2189, 0.5643, 0.765], ["La", 0.5409, 0.1896, 0.6693], ["Si", 0.8089, 0.4809, 0.8272], ["La", 0.8948, 0.8315, 0.9198], ["O", 0.7088, 0.3352, 0.9631], ["O", 0.8448, 0.4641, 0.754], ["O", 0.8128, 0.691, 0.636], ["O", 0.7208, 0.9294, 0.822], ["O", 0.3653, 0.3296, 0.9027], ["N", 0.4581, 0.8722, 0.8904], ["Si", 0.8747, 0.1303, 0.8918], ["Si", 0.086, 0.9061, 0.7789], ["O", 0.3727, 0.3182, 0.6803], ["O", 0.4975, 0.0301, 0.9593], ["La", 0.5672, 0.1094, 0.8761], ["O", 0.7459, 0.8199, 0.6791], ["O", 0.1223, 0.3012, 0.9633], ["O", 0.3976, 0.168, 0.8567], ["O", 0.486, 0.6768, 0.7827], ["Si", 0.8446, 0.3408, 0.6448], ["Si", 0.6476, 0.6268, 0.9487], ["O", 0.7344, 0.9258, 0.7369], ["La", 0.0909, 0.4292, 0.862], ["O", 0.3873, 0.3043, 0.7877], ["O", 0.0453, 0.8426, 0.694], ["N", 0.8397, 0.3553, 0.6803], ["Si", 0.1683, 0.9971, 0.9518], ["Si", 0.7931, 0.8219, 0.6466], ["La", 0.5646, 0.4485, 0.8739], ["O", 0.7422, 0.6331, 0.7523], ["O", 0.1124, 0.6806, 0.857], ["O", 0.4957, 0.4851, 0.6347], ["La", 0.9582, 0.076, 0.7512], ["Si", 0.8665, 0.6142, 0.7664], ["O", 0.3671, 0.8326, 0.7779], ["O", 0.9406, 0.9639, 0.6367], ["O", 0.9934, 0.8398, 0.869], ["O", 0.1531, 0.6484, 0.6959], ["La", 0.8779, 0.4106, 0.9289], ["O", 0.0176, 0.9798, 0.961], ["O", 0.1736, 0.0287, 0.7553], ["O", 0.9791, 0.4878, 0.632], ["O", 0.1858, 0.2967, 0.8428], ["O", 0.0296, 0.5314, 0.9611], ["O", 0.8369, 0.1931, 0.8631], ["O", 0.9534, 0.9204, 0.7888], ["O", 0.2141, 0.338, 0.6388], ["La", 0.2174, 0.4939, 0.7131], ["O", 0.172, 0.9908, 0.9176], ["O", 0.0992, 0.2325, 0.7166], ["O", 0.2616, 0.5793, 0.8269], ["O", 0.8035, 0.2123, 0.7365], ["La", 0.8601, 0.1586, 0.6863], ["O", 0.1521, 0.5273, 0.9055], ["Si", 0.3785, 0.7025, 0.7628], ["La", 0.1404, 0.6788, 0.8049], ["La", 0.1928, 0.1434, 0.8761], ["O", 0.1368, 0.8284, 0.6375], ["O", 0.6638, 0.6264, 0.9134], ["La", 0.5029, 0.2689, 0.9412], ["O", 0.7995, 0.6381, 0.9596], ["O", 0.6605, 0.8231, 0.6308], ["O", 0.0418, 0.234, 0.8968], ["O", 0.7012, 0.3413, 0.6325], ["O", 0.9942, 0.2224, 0.7885], ["O", 0.5404, 0.0274, 0.8301], ["O", 0.9769, 0.6585, 0.9062], ["La", 0.6153, 0.6893, 0.7202], ["La", 0.5749, 0.9953, 0.7395], ["N", 0.8277, 0.5989, 0.8023], ["La", 0.1661, 0.0325, 0.663], ["La", 0.4905, 0.7881, 0.8382], ["N", 0.6798, 0.7923, 0.9575], ["O", 0.6502, 0.2104, 0.7774]]}, "structure_after_r2scan": {"lattice_angstrom": [[9.567, 5.524, 0.0], [-9.567, 5.524, 0.0], [0.0, 0.0, 47.06]], "sites_fractional": [["Ga", 0.0017, 0.5006, 0.5925], ["Ga", 0.166, 0.84, 0.598], ["Ga", 0.9913, 0.9964, 0.5967], ["Ga", 0.169, 0.333, 0.5993], ["Ga", 0.332, 0.6661, 0.5877], ["Ga", 0.3396, 0.167, 0.5969], ["Ga", 0.5034, 0.4999, 0.5959], ["Ga", 0.6638, 0.8335, 0.594], ["Ga", 0.4977, 0.003, 0.5974], ["Ga", 0.6714, 0.3365, 0.5949], ["Ga", 0.8316, 0.6695, 0.5961], ["Ga", 0.8337, 0.1675, 0.5982], ["N", 0.1677, 0.6726, 0.5822], ["N", 0.3322, 0.9986, 0.5821], ["N", 0.1653, 0.1639, 0.5849], ["N", 0.3335, 0.4987, 0.5826], ["N", 0.4984, 0.8353, 0.5821], ["N", 0.503, 0.3343, 0.5821], ["N", 0.6651, 0.6667, 0.5817], ["N", 0.8306, 0.0016, 0.5821], ["N", 0.6659, 0.166, 0.5825], ["N", 0.8354, 0.5064, 0.5814], ["N", 0.9979, 0.8348, 0.5825], ["N", 0.0064, 0.3338, 0.5823], ["Ga", 0.1651, 0.6684, 0.5401], ["Ga", 0.3333, 0.9998, 0.5414], ["Ga", 0.1663, 0.1658, 0.5424], ["Ga", 0.3329, 0.4969, 0.5405], ["Ga", 0.502, 0.8363, 0.5401], ["Ga", 0.5004, 0.3327, 0.5411], ["Ga", 0.6669, 0.6662, 0.5408], ["Ga", 0.834, 0.0015, 0.5411], ["Ga", 0.6669, 0.1664, 0.5415], ["Ga", 0.8325, 0.5011, 0.5405], ["Ga", 0.9997, 0.8337, 0.5414], ["Ga", 0.0009, 0.3318, 0.5414], ["N", 0.0, 0.5, 0.5274], ["N", 0.1667, 0.8333, 0.5274], ["N", 0.0, 0.0, 0.5274], ["N", 0.1667, 0.3333, 0.5274], ["N", 0.3333, 0.6667, 0.5274], ["N", 0.3333, 0.1667, 0.5274], ["N", 0.5, 0.5, 0.5274], ["N", 0.6667, 0.8333, 0.5274], ["N", 0.5, 0.0, 0.5274], ["N", 0.6667, 0.3333, 0.5274], ["N", 0.8333, 0.6667, 0.5274], ["N", 0.8333, 0.1667, 0.5274], ["Ga", 0.0, 0.5, 0.4858], ["Ga", 0.1667, 0.8333, 0.4858], ["Ga", 0.0, 0.0, 0.4858], ["Ga", 0.1667, 0.3333, 0.4858], ["Ga", 0.3333, 0.6667, 0.4858], ["Ga", 0.3333, 0.1667, 0.4858], ["Ga", 0.5, 0.5, 0.4858], ["Ga", 0.6667, 0.8333, 0.4858], ["Ga", 0.5, 0.0, 0.4858], ["Ga", 0.6667, 0.3333, 0.4858], ["Ga", 0.8333, 0.6667, 0.4858], ["Ga", 0.8333, 0.1667, 0.4858], ["N", 0.1667, 0.6667, 0.4722], ["N", 0.3333, 1.0, 0.4722], ["N", 0.1667, 0.1667, 0.4722], ["N", 0.3333, 0.5, 0.4722], ["N", 0.5, 0.8333, 0.4722], ["N", 0.5, 0.3333, 0.4722], ["N", 0.6667, 0.6667, 0.4722], ["N", 0.8333, 1.0, 0.4722], ["N", 0.6667, 0.1667, 0.4722], ["N", 0.8333, 0.5, 0.4722], ["N", 0.0, 0.8333, 0.4722], ["N", 1.0, 0.3333, 0.4722], ["Ga", 0.1667, 0.6667, 0.4306], ["Ga", 0.3333, 1.0, 0.4306], ["Ga", 0.1667, 0.1667, 0.4306], ["Ga", 0.3333, 0.5, 0.4306], ["Ga", 0.5, 0.8333, 0.4306], ["Ga", 0.5, 0.3333, 0.4306], ["Ga", 0.6667, 0.6667, 0.4306], ["Ga", 0.8333, 1.0, 0.4306], ["Ga", 0.6667, 0.1667, 0.4306], ["Ga", 0.8333, 0.5, 0.4306], ["Ga", 0.0, 0.8333, 0.4306], ["Ga", 1.0, 0.3333, 0.4306], ["N", 0.0, 0.5, 0.417], ["N", 0.1667, 0.8333, 0.417], ["N", 0.0, 0.0, 0.417], ["N", 0.1667, 0.3333, 0.417], ["N", 0.3333, 0.6667, 0.417], ["N", 0.3333, 0.1667, 0.417], ["N", 0.5, 0.5, 0.417], ["N", 0.6667, 0.8333, 0.417], ["N", 0.5, 0.0, 0.417], ["N", 0.6667, 0.3333, 0.417], ["N", 0.8333, 0.6667, 0.417], ["N", 0.8333, 0.1667, 0.417], ["Ga", 0.0, 0.5, 0.3755], ["Ga", 0.1667, 0.8333, 0.3755], ["Ga", 0.0, 0.0, 0.3755], ["Ga", 0.1667, 0.3333, 0.3755], ["Ga", 0.3333, 0.6667, 0.3755], ["Ga", 0.3333, 0.1667, 0.3755], ["Ga", 0.5, 0.5, 0.3755], ["Ga", 0.6667, 0.8333, 0.3755], ["Ga", 0.5, 0.0, 0.3755], ["Ga", 0.6667, 0.3333, 0.3755], ["Ga", 0.8333, 0.6667, 0.3755], ["Ga", 0.8333, 0.1667, 0.3755], ["N", 0.1667, 0.6667, 0.3619], ["N", 0.3333, 1.0, 0.3619], ["N", 0.1667, 0.1667, 0.3619], ["N", 0.3333, 0.5, 0.3619], ["N", 0.5, 0.8333, 0.3619], ["N", 0.5, 0.3333, 0.3619], ["N", 0.6667, 0.6667, 0.3619], ["N", 0.8333, 1.0, 0.3619], ["N", 0.6667, 0.1667, 0.3619], ["N", 0.8333, 0.5, 0.3619], ["N", 0.0, 0.8333, 0.3619], ["N", 1.0, 0.3333, 0.3619], ["H", 0.3333, 1.0, 0.3402], ["H", 0.1667, 0.1667, 0.3402], ["H", 0.3333, 0.5, 0.3402], ["H", 0.5, 0.8333, 0.3402], ["H", 0.6667, 0.6667, 0.3402], ["H", 0.6667, 0.1667, 0.3402], ["H", 0.8333, 0.5, 0.3402], ["H", 0.0, 0.8333, 0.3402], ["H", 1.0, 0.3333, 0.3402], ["Ga", 0.0057, 0.5036, 0.9992], ["Ga", 0.1659, 0.8328, 0.0017], ["Ga", 0.0003, 0.0002, 0.001], ["Ga", 0.1626, 0.3281, 0.0008], ["Ga", 0.3365, 0.6716, 0.9966], ["Ga", 0.33, 0.1641, 0.0057], ["Ga", 0.4972, 0.4977, 0.9989], ["Ga", 0.6666, 0.826, 0.9969], ["Ga", 0.4962, 0.0008, 0.9986], ["Ga", 0.673, 0.3366, 0.0002], ["Ga", 0.8298, 0.6632, 0.9989], ["Ga", 0.8349, 0.1691, 0.0074], ["N", 0.1715, 0.6697, 0.0134], ["N", 0.3328, 0.9973, 0.0154], ["N", 0.1623, 0.1638, 0.0161], ["N", 0.3311, 0.5008, 0.0126], ["N", 0.5044, 0.8359, 0.012], ["N", 0.5019, 0.3323, 0.0137], ["N", 0.6655, 0.6633, 0.014], ["N", 0.8321, 0.9985, 0.0126], ["N", 0.6658, 0.1661, 0.0139], ["N", 0.8381, 0.5029, 0.0136], ["N", 0.9957, 0.8301, 0.0136], ["N", 0.9998, 0.3358, 0.0149], ["Ga", 0.1682, 0.667, 0.0547], ["Ga", 0.3336, 0.9986, 0.056], ["Ga", 0.1654, 0.1666, 0.0565], ["Ga", 0.3338, 0.5014, 0.0541], ["Ga", 0.5003, 0.833, 0.0537], ["Ga", 0.5014, 0.3351, 0.0552], ["Ga", 0.6666, 0.6662, 0.0547], ["Ga", 0.8325, 0.9973, 0.0554], ["Ga", 0.6643, 0.1663, 0.0557], ["Ga", 0.8346, 0.5014, 0.0547], ["Ga", 0.9988, 0.8318, 0.055], ["Ga", 0.0018, 0.3358, 0.0561], ["N", 0.0, 0.5, 0.0688], ["N", 0.1667, 0.8333, 0.0688], ["N", 0.0, 0.0, 0.0688], ["N", 0.1667, 0.3333, 0.0688], ["N", 0.3333, 0.6667, 0.0688], ["N", 0.3333, 0.1667, 0.0688], ["N", 0.5, 0.5, 0.0688], ["N", 0.6667, 0.8333, 0.0688], ["N", 0.5, 0.0, 0.0688], ["N", 0.6667, 0.3333, 0.0688], ["N", 0.8333, 0.6667, 0.0688], ["N", 0.8333, 0.1667, 0.0688], ["Ga", 0.0, 0.5, 0.1104], ["Ga", 0.1667, 0.8333, 0.1104], ["Ga", 0.0, 0.0, 0.1104], ["Ga", 0.1667, 0.3333, 0.1104], ["Ga", 0.3333, 0.6667, 0.1104], ["Ga", 0.3333, 0.1667, 0.1104], ["Ga", 0.5, 0.5, 0.1104], ["Ga", 0.6667, 0.8333, 0.1104], ["Ga", 0.5, 0.0, 0.1104], ["Ga", 0.6667, 0.3333, 0.1104], ["Ga", 0.8333, 0.6667, 0.1104], ["Ga", 0.8333, 0.1667, 0.1104], ["N", 0.1667, 0.6667, 0.124], ["N", 0.3333, 1.0, 0.124], ["N", 0.1667, 0.1667, 0.124], ["N", 0.3333, 0.5, 0.124], ["N", 0.5, 0.8333, 0.124], ["N", 0.5, 0.3333, 0.124], ["N", 0.6667, 0.6667, 0.124], ["N", 0.8333, 1.0, 0.124], ["N", 0.6667, 0.1667, 0.124], ["N", 0.8333, 0.5, 0.124], ["N", 0.0, 0.8333, 0.124], ["N", 1.0, 0.3333, 0.124], ["Ga", 0.1667, 0.6667, 0.1656], ["Ga", 0.3333, 1.0, 0.1656], ["Ga", 0.1667, 0.1667, 0.1656], ["Ga", 0.3333, 0.5, 0.1656], ["Ga", 0.5, 0.8333, 0.1656], ["Ga", 0.5, 0.3333, 0.1656], ["Ga", 0.6667, 0.6667, 0.1656], ["Ga", 0.8333, 1.0, 0.1656], ["Ga", 0.6667, 0.1667, 0.1656], ["Ga", 0.8333, 0.5, 0.1656], ["Ga", 0.0, 0.8333, 0.1656], ["Ga", 1.0, 0.3333, 0.1656], ["N", 0.0, 0.5, 0.1792], ["N", 0.1667, 0.8333, 0.1792], ["N", 0.0, 0.0, 0.1792], ["N", 0.1667, 0.3333, 0.1792], ["N", 0.3333, 0.6667, 0.1792], ["N", 0.3333, 0.1667, 0.1792], ["N", 0.5, 0.5, 0.1792], ["N", 0.6667, 0.8333, 0.1792], ["N", 0.5, 0.0, 0.1792], ["N", 0.6667, 0.3333, 0.1792], ["N", 0.8333, 0.6667, 0.1792], ["N", 0.8333, 0.1667, 0.1792], ["Ga", 0.0, 0.5, 0.2208], ["Ga", 0.1667, 0.8333, 0.2208], ["Ga", 0.0, 0.0, 0.2208], ["Ga", 0.1667, 0.3333, 0.2208], ["Ga", 0.3333, 0.6667, 0.2208], ["Ga", 0.3333, 0.1667, 0.2208], ["Ga", 0.5, 0.5, 0.2208], ["Ga", 0.6667, 0.8333, 0.2208], ["Ga", 0.5, 0.0, 0.2208], ["Ga", 0.6667, 0.3333, 0.2208], ["Ga", 0.8333, 0.6667, 0.2208], ["Ga", 0.8333, 0.1667, 0.2208], ["N", 0.1667, 0.6667, 0.2344], ["N", 0.3333, 1.0, 0.2344], ["N", 0.1667, 0.1667, 0.2344], ["N", 0.3333, 0.5, 0.2344], ["N", 0.5, 0.8333, 0.2344], ["N", 0.5, 0.3333, 0.2344], ["N", 0.6667, 0.6667, 0.2344], ["N", 0.8333, 1.0, 0.2344], ["N", 0.6667, 0.1667, 0.2344], ["N", 0.8333, 0.5, 0.2344], ["N", 0.0, 0.8333, 0.2344], ["N", 1.0, 0.3333, 0.2344], ["H", 0.3333, 1.0, 0.256], ["H", 0.1667, 0.1667, 0.256], ["H", 0.3333, 0.5, 0.256], ["H", 0.5, 0.8333, 0.256], ["H", 0.6667, 0.6667, 0.256], ["H", 0.6667, 0.1667, 0.256], ["H", 0.8333, 0.5, 0.256], ["H", 0.0, 0.8333, 0.256], ["H", 1.0, 0.3333, 0.256], ["O", 0.342, 0.6867, 0.9575], ["O", 0.1699, 0.8661, 0.9625], ["O", 0.6182, 0.6727, 0.8342], ["La", 0.3782, 0.2729, 0.7284], ["Si", 0.3675, 0.4275, 0.6552], ["La", 0.9925, 0.6561, 0.667], ["O", 0.3527, 0.0703, 0.6979], ["N", 0.0528, 0.7751, 0.7604], ["La", 0.2602, 0.4576, 0.9348], ["La", 0.8577, 0.8546, 0.8275], ["Si", 0.7439, 0.3283, 0.747], ["O", 0.6094, 0.0346, 0.6903], ["O", 0.8018, 0.2087, 0.9152], ["O", 0.2005, 0.9448, 0.8045], ["O", 0.4127, 0.4911, 0.7327], ["O", 0.8436, 0.0094, 0.8955], ["O", 0.8526, 0.6156, 0.8575], ["O", 0.377, 0.5653, 0.6713], ["O", 0.9341, 0.4642, 0.8255], ["La", 0.2241, 0.8593, 0.7212], ["La", 0.2648, 0.7907, 0.9221], ["O", 0.6606, 0.4077, 0.8289], ["N", 0.8519, 0.2019, 0.6367], ["La", 0.2445, 0.4147, 0.7965], ["La", 0.4338, 0.1557, 0.808], ["La", 0.8074, 0.2045, 0.8117], ["O", 0.3665, 0.1573, 0.6346], ["O", 0.298, 0.1451, 0.9669], ["O", 0.4873, 0.9832, 0.6358], ["O", 0.6479, 0.3625, 0.8996], ["N", 0.5038, 0.4963, 0.9588], ["Si", 0.008, 0.7366, 0.8712], ["La", 0.5962, 0.5478, 0.7905], ["La", 0.6291, 0.9682, 0.9335], ["La", 0.4569, 0.8193, 0.667], ["O", 0.6149, 0.298, 0.7256], ["N", 0.4361, 0.7734, 0.7265], ["O", 0.2255, 0.5894, 0.7624], ["La", 0.5494, 0.1976, 0.6678], ["Si", 0.826, 0.5233, 0.8274], ["La", 0.9, 0.8576, 0.9194], ["O", 0.6911, 0.3415, 0.9616], ["O", 0.8616, 0.4928, 0.7532], ["O", 0.8194, 0.6965, 0.6356], ["O", 0.7479, 0.9678, 0.8133], ["O", 0.3736, 0.3582, 0.902], ["N", 0.4777, 0.9296, 0.8964], ["Si", 0.8949, 0.1755, 0.8928], ["Si", 0.1103, 0.9357, 0.7761], ["O", 0.3715, 0.3229, 0.6792], ["O", 0.4937, 0.0228, 0.9604], ["La", 0.5876, 0.1461, 0.8751], ["O", 0.7692, 0.8233, 0.6806], ["O", 0.1304, 0.2945, 0.9637], ["O", 0.4107, 0.1982, 0.8553], ["O", 0.4904, 0.6827, 0.7793], ["Si", 0.8627, 0.3555, 0.6452], ["Si", 0.6503, 0.6419, 0.948], ["O", 0.7458, 0.9512, 0.736], ["La", 0.1132, 0.4659, 0.8614], ["O", 0.4061, 0.3315, 0.7852], ["O", 0.0633, 0.8576, 0.6927], ["N", 0.8729, 0.3766, 0.6805], ["Si", 0.1726, 0.0089, 0.9522], ["Si", 0.7973, 0.8253, 0.6472], ["La", 0.5698, 0.4829, 0.8725], ["O", 0.7562, 0.6575, 0.7514], ["O", 0.1263, 0.7226, 0.8547], ["O", 0.5002, 0.4863, 0.6341], ["La", 0.9652, 0.1089, 0.7516], ["Si", 0.8861, 0.6455, 0.7649], ["O", 0.3923, 0.8529, 0.7791], ["O", 0.9439, 0.969, 0.6367], ["O", 0.0073, 0.8844, 0.8678], ["O", 0.2051, 0.6921, 0.6876], ["La", 0.8687, 0.4624, 0.9289], ["O", 0.0211, 0.9896, 0.9615], ["O", 0.2087, 0.0576, 0.7535], ["O", 0.9955, 0.4995, 0.6311], ["O", 0.2166, 0.3373, 0.8426], ["O", 0.0253, 0.511, 0.9612], ["O", 0.8588, 0.2209, 0.8618], ["O", 0.9815, 0.957, 0.7857], ["O", 0.2172, 0.3399, 0.6376], ["La", 0.2194, 0.5011, 0.7108], ["O", 0.1863, 0.02, 0.9182], ["O", 0.0973, 0.2448, 0.7136], ["O", 0.2783, 0.6128, 0.8249], ["O", 0.8177, 0.2356, 0.7383], ["La", 0.8655, 0.1619, 0.6854], ["O", 0.1785, 0.5693, 0.9033], ["Si", 0.3875, 0.7214, 0.7606], ["La", 0.1478, 0.7023, 0.8037], ["La", 0.2066, 0.1721, 0.8752], ["O", 0.144, 0.8425, 0.6361], ["O", 0.6723, 0.6476, 0.9128], ["La", 0.4892, 0.2856, 0.9381], ["O", 0.8018, 0.6457, 0.9588], ["O", 0.6603, 0.8242, 0.633], ["O", 0.0638, 0.2698, 0.8964], ["O", 0.7178, 0.3563, 0.6331], ["O", 0.0173, 0.2623, 0.7884], ["O", 0.5647, 0.0636, 0.8285], ["O", 0.998, 0.7049, 0.905], ["La", 0.6265, 0.7153, 0.7204], ["La", 0.5866, 0.0214, 0.7389], ["N", 0.8586, 0.6402, 0.8012], ["La", 0.1738, 0.0517, 0.6631], ["La", 0.5132, 0.8217, 0.8264], ["N", 0.6852, 0.8066, 0.9574], ["O", 0.6603, 0.2471, 0.7768]]}, "definitions": "The barrier for holes is the channel's valence edge less the insulator's, and that for electrons is the insulator's conduction edge less the channel's. By our own rule, the glass's valence edge passes over one filled level for every 20 anions, which in oxides usually puts it 0.2 to 0.7 eV under the highest, and with nitrogen can put it further. Its conduction edge passes over up to as many empty levels that are spread over fewer than ten atoms.", "run_times": ["r²SCAN and HSE06 on the channel's crystal (4 atoms): 11 s on 16 vCPUs (Intel Xeon).", "melt, quench and vibrations of the glass with PET-MAD, 6 runs (103 atoms): 1,411 to 2,425 s each on 4 vCPUs (AMD EPYC).", "r²SCAN relaxation of the glass in the DFT code, 6 runs (103 atoms): 121 to 479 s each on 16 vCPUs (AMD EPYC).", "levels of the glass in the DFT code, once with HSE06 and twice with dielectric-dependent PBE0, 6 runs (103 atoms): 259 to 692 s each on 16 vCPUs (AMD EPYC, Intel Xeon).", "melt and quench of the insulator on the channel with PET-MAD, 10 runs (279 atoms): 893 to 1,565 s each on 16 vCPUs (AMD EPYC, Intel Xeon).", "r²SCAN relaxation of the stack in the DFT code, 10 runs (369 atoms): 496 to 1,208 s each on 16 vCPUs (AMD EPYC, Intel Xeon)."]}